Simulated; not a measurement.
{"formula": "Ag2GaAl6", "space_group": "Immm", "property": "Bader charges", "method": {"name": "r²SCAN, with Bader's analysis of the density", "program": "our DFT code", "known_error": "In our tests on over 100 crystals, our DFT code's and VASP's mean charges of an element differed by 0.01 e in the median, and by about 0.3 e at most, in perchlorates, where our DFT code's match a calculation with all the electrons."}, "notes": ["A Bader charge is not an oxidation state: in a salt it's usually smaller, and in an alloy it also counts how the atoms share the space.", "Our own script averages the atoms' charges, and gives any maximum of the density on a bond between two like atoms of a non-metal or metalloid to those atoms.", "Electrons between the atoms, as in an electride, count as an atom's unless the density has a maximum there."], "values": {"mean_charges_e": {"Ag": -0.85, "Ga": -0.45, "Al": 0.36}, "mean_basin_volumes_Å3": {"Ag": 20.6, "Ga": 18.7, "Al": 14.9}}, "structure": {"cell": {"a": 4, "b": 8.453, "c": 8.814}, "sites": [["Ag", "4g", 0, 0.329, 0], ["Ga", "2a", 0, 0, 0], ["Al", "4i", 0, 0, 0.3386], ["Al", "8l", 0, 0.3348, 0.3277]], "relaxed_in": "r²SCAN", "starting_structure": "a calculated one from the Alexandria database"}, "ground_state": {"method": "r²SCAN", "program": "our DFT code", "energy_above_hull_meV_per_atom": 87, "magnetic_order": "none"}, "notes_on_the_results": {"notes": ["The remaining notes are on the crystal's structure and ground state.", "The crystal's relaxation began in space group C2/m with 9 atoms in the primitive cell, and ended within 0.03 Å of the higher symmetry of space group Immm."]}, "run_times": {"this_property": ["Our DFT code, r²SCAN single point with Bader charges (9 atoms, 576 k-points): 10 s on 16 vCPUs (AMD EPYC)."]}}